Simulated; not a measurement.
{"formula": "Y2Pt3Sn5", "space_group": "Ibam", "property": "Bader charges", "method": {"name": "r²SCAN, with Bader's analysis of the density", "program": "our DFT code", "known_error": "In our tests on over 100 crystals, our DFT code's and VASP's mean charges of an element differed by 0.01 e in the median, and by about 0.3 e at most, in perchlorates, where our DFT code's match a calculation with all the electrons."}, "notes": ["Sites are numbered by element in the order of the structure's list, and are given only where an element's atoms differ by 0.05 e or more.", "A Bader charge is not an oxidation state: in a salt it's usually smaller, and in an alloy it also counts how the atoms share the space.", "Our own script averages the atoms' charges, and gives any maximum of the density on a bond between two like atoms of a non-metal or metalloid to those atoms.", "Electrons between the atoms, as in an electride, count as an atom's unless the density has a maximum there.", "The values leave out spin–orbit coupling.", "The remaining notes are on the crystal's structure and ground state.", "r²SCAN puts grey tin, the reference for Sn, about 0.1 eV per atom too far below white tin, the metal (against the real difference in Mehl et al., arXiv:2010.07168). So a metal's formation energy can be about 0.1 eV too high for each Sn atom, as our fit to measured intermetallics also finds, with a wide scatter. That changes its energy above the hull only where elemental Sn is a competing phase."], "values": {"mean_charges_e": {"Y": 1.7, "Pt": -1.44, "Sn": 0.18}, "charges_of_unlike_sites_e": {"Pt1": -1.1, "Pt2": -1.6, "Sn1": 0.36, "Sn2": 0.18, "Sn3": 0.09}, "mean_basin_volumes_Å3": {"Y": 17.9, "Pt": 26.1, "Sn": 22.7}}, "structure": {"cell": {"a": 11.009, "b": 12.359, "c": 6.692}, "sites": [["Y", "8j", 0.2194, 0.3513, 0], ["Pt", "4a", 0, 0, 0.25], ["Pt", "8j", 0.1116, 0.6425, 0], ["Sn", "4b", 0.5, 0, 0.25], ["Sn", "8g", 0, 0.2241, 0.25], ["Sn", "8j", 0.1648, 0.0848, 0]], "relaxed_in": "r²SCAN", "starting_structure": "a guess, made by putting other elements into a known structure and scaling its cell"}, "ground_state": {"method": "r²SCAN", "program": "our DFT code", "energy_above_hull_meV_per_atom": 140, "magnetic_order": "none"}, "run_times": {"this_property": ["Our DFT code, r²SCAN single point with Bader charges (20 atoms, 256 k-points): 44 s on 16 vCPUs (Intel Xeon)."]}}